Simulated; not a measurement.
{"step": "SiH3OC(CH3)(CHC(CH3)(O))* → acac* + SiH3*", "abbreviations": {"acac": "acetylacetonate, C5H7O2"}, "face": "Ir(100)", "about": "Part of a network of reactions for the thermal atomic layer deposition of Ir on itself. The slab was cut from the crystal at rev-vdW-DF2's lattice (a = 3.859 Å), and is 7.7 Å thick, with its lowest 60% of atoms held. In rev-vdW-DF2 its surface energy is 22% above that of the lowest face that was tried, (111). In rev-vdW-DF2's tests of this slab with Cl, CO and an adatom, a finer k-mesh than the energies' moved an energy of adsorption by up to 0.009 eV (0.5%), a wider cell (where the site was the same) by 0.02 eV (0.9%), and more held layers by 0.06 eV (3.3%), where the percentages are of those energies' mean size. This face is as it was cut. A real clean Ir(100) takes on a denser, nearly hexagonal top layer, which many adsorbates undo, and which wasn't calculated.", "method": "Plane-wave PAW DFT in our DFT code. rev-vdW-DF2 made the structures and vibrations, from starts that learned potentials proposed, and r²SCAN+rVV10, optB88-vdW and RPBE are single points on those structures. optB88-vdW is close kin to rev-vdW-DF2, so their agreement shows little, and RPBE has no dispersion, so it binds large fragments too weakly. A star marks what is adsorbed. Each fragment is alone in its cell on a clean face, where a film that grows is crowded and rough. Energies are electronic, with no zero-point energy unless they say so. The slab is Ir80, with its lowest 48 atoms held, in a cell of 1.19 nm² by 25 Å, with a dipole correction. Its k-mesh is 2×2 shifted for structures and 3×3 shifted for energies, which are extrapolated from a Gaussian smearing of 0.2 eV. Each energy had a search for lower electronic states. rev-vdW-DF2's also tested for a magnet, and the other methods have spin only where it found one. Wavenumbers are with the slab held still, so by the reduced mass the stretch of a bond to one of its atoms is too low, by up to about half where that atom is much the lighter. Reactants and products are each at their lowest found, and apart, from runs that aren't among those timed here. For a metal complex that any cycle doses, a whole silane, H2, O2, O3 and N2O, that is only among the forms in which it lands from the gas. Free molecules and solids were relaxed in rev-vdW-DF2 too, in cells and meshes of their own, and each method has one cutoff for them and the slab. Atoms count as bonded within 1.22 times the sum of their covalent radii plus 0.1 Å, and hollows of different stacking aren't told apart.", "search": "The learned potential PET-MAD began 36 scans and 80 guesses with the bonds half made, and refined the lowest. Another learned potential climbed from 32 copies of the lowest tops. DFT tried 2 of the lowest paths, and a lower one may exist. Moves between sites and conformers are taken to be faster than the step. One calculator jumped between all these structures, which is the likely cause of any warning on its trajectory's energy.", "known_errors": ["Against 15 barriers of small molecules on Ru, Rh, Ir and NiAl, derived from measurements (three are those of functionals that match molecular beams, one of them RPBE), the mean absolute error was 0.41 eV (46% of the mean size) in rev-vdW-DF2, 0.50 (55%) in r²SCAN+rVV10, 0.35 (39%) in optB88-vdW and 0.16 (18%) in RPBE. On average rev-vdW-DF2 put the 7 from the gas 0.56 eV (77%) too low, the 5 splittings on the surface 0.29 eV (31%) too low and the 3 recombinations 0.28 eV (22%) too high. In rev-vdW-DF2, 29 differences between them of over 0.2 eV (0.87 on average) were 58% off, and 86% had the right sign. So rev-vdW-DF2 missed our pass mark (0.2 eV and 25%, with differences under 50% off and 85% right in sign). RPBE met it. Trends between faces are barely tested. No measured case had a halogen, a precursor or a large ligand, or was on Mo or a silicide.", "A random 162 steps were searched again on PET-MAD alone, about three times as hard and from another seed. In rev-vdW-DF2 its top was over 0.1 eV lower (about 14% of a typical barrier) in 24, and that much higher in 11. Only 10 of the lower ones were converged saddles that lead to the products, and those were at most 0.5 eV lower.", "As a test of the program alone, VASP made r²SCAN+rVV10 single points on the same structures for 1099 steps of smaller fragments without spin. Its barriers differed from our DFT code's by a mean 0.004 eV (0.6% of their mean size), and by at most 0.03."], "outcome": "On the lowest proposed path DFT couldn't converge this step's saddle, so the barrier is only an estimate, which may be too high or too low. The top is no stationary point: DFT relaxed it with its reacting coordinates held where PET-MAD's path was highest, and with springs on any other bond within the adsorbate that was about to part. Its distances from the slab were held too, as a first relaxation slid away from that point or was otherwise unsound. ", "in_rev-vdW-DF2": {"apart": {"SiH3OC(CH3)(CHC(CH3)(O))*": "C to 1 Ir (×3); O to 1 Ir (×2)", "acac*": "C to 1 Ir (×2); O to 1 Ir (×2); C to 2 Ir"}, "at_the_top": {"bonds_to_the_slab_Å": {"C5–Ir(s)": [2.24], "O6–Ir(s)": [2.04, 2.19], "C7–Ir(s)": [2.11], "C9–Ir(s)": [2.22], "H16–Ir(s)": [1.88]}, "own_bonds_Å": {"C1–C5": 1.52, "C5–O6": 1.44, "C5–C7": 1.5, "C7–C9": 1.43, "C9–C10": 1.5, "C9–O14": 1.36, "O14–Si15": 1.68, "Si15–H16": 1.61, "Si15–H17": 1.48, "Si15–H18": 1.49}, "bader_charge_e": -0.39, "bader_charges_e": {"C1": 0.03, "C5": 0.35, "O6": -0.92, "C7": -0.09, "C9": 0.51, "C10": 0.03, "O14": -1.4, "Si15": 2.71}, "work_function_eV": {"clean": 5.81, "with_it": 4.59}, "d_band_centre_of_the_bonded_atoms_when_clean_eV": -2.02, "largest_move_of_a_slab_atom_Å": 0.27, "wavenumbers_cm-1": "13i 66 93 138 146 174 182 201 208 227 251 258 303 328 393 414 488 520 567 594 603 635 642 705 779 857 886 890 946 982 990 1010 1015 1050 1157 1167 1260 1338 1349 1392 1409 1416 1419 1436 1469 2161 2194 2905 2910 2976 3001 3003 3003 3048"}}, "notes": ["SiH3* has no energy, as it relaxed to SiH* + 2 H*.", "SiH3OC(CH3)(CHC(CH3)(O))* is taken as it lands from the gas, with no full bond from its Si to the slab. A form with one may be much lower, and may be the one in which it lands on another face.", "Past the top further bonds part, to give acac* + SiH* + 2 H*, so the path doesn't end at the equation's products, and any backward rate follows only from detailed balance."], "doubts": ["Some of these results are doubtful; see the notes after them."], "notes_on_the_results": {"doubts": ["On PET-MAD the molecule broke as it landed in 92 of 112 tries, so it probably also has a faster way to split than this one."]}, "run_times": ["a search for a fragment's poses with the learned potential PET-MAD (98 atoms): 1,583 s on 16 vCPUs (AMD EPYC).", "a search for a step's saddles with the learned potential PET-MAD (98 atoms): 4,975 s on 16 vCPUs (Intel Xeon).", "rev-vdW-DF2 search for a saddle and its ends in our DFT code, with the learned potential PET-MAD choosing the steps (98 atoms): 4,975 s on 16 vCPUs (AMD EPYC).", "rev-vdW-DF2 relaxation of a slab in our DFT code (80 atoms): 58 s on 16 vCPUs (Intel Xeon).", "rev-vdW-DF2 single point on a slab in our DFT code, with a search for lower electronic states, 3 runs (80 to 98 atoms): 29 to 641 s each on 16 vCPUs (AMD EPYC).", "r²SCAN+rVV10 single point on a slab in our DFT code, with a search for lower electronic states, 2 runs (80 to 98 atoms): 193 to 477 s each on 16 vCPUs (AMD EPYC, Intel Xeon).", "optB88-vdW single point on a slab in our DFT code, with a search for lower electronic states, 2 runs (80 to 98 atoms): 49 to 185 s each on 16 vCPUs (AMD EPYC, Intel Xeon).", "RPBE single point on a slab in our DFT code, with a search for lower electronic states, 2 runs (80 to 98 atoms): 56 to 96 s each on 16 vCPUs (AMD EPYC, Intel Xeon).", "searches for saddles and their ends with a learned potential, and not DFT (98 atoms): 31 s on one shared H100.", "rev-vdW-DF2 relaxation of a held top in our DFT code, with the learned potential PET-MAD choosing the steps (98 atoms): 283 s on 16 vCPUs (Intel Xeon).", "rev-vdW-DF2 force constants of an adsorbate by finite differences in our DFT code, 3 runs (98 atoms): 759 to 1,496 s each on 16 vCPUs (AMD EPYC, Intel Xeon)."]}